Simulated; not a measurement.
{"property": "core-level binding energies and their shifts (XPS)", "surface": "hydroxylated β-Ga₂O₃(010), with 5.8 terminal OH and 5.8 bridging OH per nm²", "species": "What this step leaves on the surface.", "step": "First ligand exchange, on hydroxylated β-Ga₂O₃(010), with 5.8 terminal OH and 5.8 bridging OH per nm²: MoO₂Cl₂ binds at O–H and loses Cl as HCl", "equation": "O–H* + MoO₂Cl₂ → O–MoO₂Cl* + HCl", "notation": "A star marks what is bound to the surface.", "molecules": ["MoO₂Cl₂, dichlorodioxomolybdenum", "HCl, hydrogen chloride"], "structure_from": "r²SCAN+rVV10 in our DFT code relaxed it, after a search with a learned potential. In that functional the step's energy is -1.22 eV, where a negative one is downhill. That doesn't show that the step occurs, and the product may have lower forms.", "series": ["Core levels after a step on several surfaces: MoO₂Cl₂ binds at X–H and loses Cl as HCl, changing the surface"], "slab": "The slab was cut from the bulk crystal, with 6 planes, of which the lowest 2 are held. Water was split on it, at places that were sought with the learned potential PET-MAD and ranked in r²SCAN+rVV10. Its back has the same ending, which is held too. Here its cell has 90 O, 48 Ga, 31 H, Mo and Cl in all, on 1.37 nm², which makes 0.73 of the added species per nm². The clean face is metastable, as a rearranged form of a slab of 168 atoms lies about 0.9 eV lower in r²SCAN+rVV10.", "definition": "A binding energy is the energy that takes one electron out of that atom's core shell, with the other electrons relaxed and the nuclei held, as in the main line of an X-ray photoelectron spectrum (XPS). It counts from the clean face's vacuum level, with the substrate's own lines held where they are on the clean face, as spectra are aligned in practice. A measured spectrum counts from the sample's Fermi level, and so lies several eV lower, so it's the distances between the lines here, the substrate's included, that compare with one. A shift is this line less the other, so that a positive one is a higher binding energy. Its initial-state part is the change in the depth of the shell's Kohn–Sham level without a hole, and its final-state part is the rest, which is negative where the hole is better screened. Satellites, multiplets and vibrations are left out.", "method": "Plane-wave PAW DFT in VASP 6.6.1, in r²SCAN, HSE06 and PBEsol, all on that one structure, with a cutoff of 450 eV, real-space projectors, Gaussian smearing of 0.05 eV, the Γ point, and the Coulomb kernel cut off across the vacuum. The PAW files are O, Ga_d, H, Mo_sv and Cl_GW. Each energy is the difference of two self-consistent total energies, with and without the hole (ΔSCF). The hole is spherical and has no spin, and the rest of the core is frozen. The runs have no spin. The electron leaves the slab. Our own classical correction turns the thin slab, with a hole in every cell, into a thick solid with one hole. It treats the hole as a charge in a layered dielectric (after Komsa and Pasquarello, Phys. Rev. Lett. 110, 095505, 2013), whose permittivity is the slab's own answer to a field in r²SCAN. With a hole the bands' fillings are held, with few or no empty bands, so VASP's warnings of too few bands and of their order are expected. The energy is minimised until a step gains under 3 meV, or for at most 16 steps (twice, if those still gain over 30), in PBEsol from the ground state's orbitals, and then in each other functional from the last one's. That aims at the state which grows out of the ground state, though where the hole pulls an empty level down, electrons can drift into it. Charges are Bader's, from critic2, and count the hole's own. They're only a rough guide to a shift, since a hole makes its atom's basin swell, and the border between two atoms of one element moves easily. So a species' gain of Bader electrons overstates what the hole draws from the slab, most of all where its atom is bonded to the surface. A bond here is a distance within about 0.4 Å of the sum of two covalent radii.", "scale": "", "known_errors": "Our lab check was on OH, water and small molecules on oxides, half of them on TiO₂. r²SCAN missed 14 measured shifts between two lines of one element in one sample by 0.30 eV on average, or 11% of their mean size (HSE06 by 0.31 eV and PBEsol by 0.29 eV), and by 1.1 at most, and had the right sign in 14 of the 14 of 0.2 eV or more. It missed 4 distances between lines of unlike elements by 0.34 eV on average, or 0.16% (HSE06 by 0.26 eV and PBEsol by 0.53 eV), and by 0.5 at most. That met our own marks. It had no case like this one, with such a species on this sort of substrate, so these values' errors may be larger. A transition metal's own line in a compound is less sure: r²SCAN missed 6 measured shifts of Ti, Cr, Fe and Co between gases by 0.45 eV on average, or 18% (HSE06 by 0.30 eV). The scale of Mo and Ga is set in a metallic crystal, and carries over to other materials less well. On such scales r²SCAN's binding energies of gases were off from measurements by -0.1 to +0.1 eV for Sn, -1.2 to -0.3 eV for Ti, -1.1 to -0.3 eV for Cr, +0.3 to +0.4 eV for Fe and +0.2 to +0.9 eV for Co (at most 0.3%), and no other element was tested. A distance between such a line and another element's has that error too, and shifts between like compounds should be surer. On the molecules by which we chose the PAW files, r²SCAN's shifts differed on average from those of all-electron PySCF, whose whole core relaxes, by 0.17 eV for Mo (3%; 4 molecules; 0.04 eV in the final-state part alone), 0.03 eV for O (2%; 8 molecules; 0.05 eV in the final-state part alone), 0.09 eV for Cl (3%; 7 molecules; 0.03 eV in the final-state part alone) and 0.04 eV for Ga (2%; 4 molecules; 0.29 eV in the final-state part alone). In tests on a few insulators and semiconductors, a line moved by 0.03 eV on average and 0.16 at most with the holes twice as far apart, at the same coverage (21 holes, in PBEsol); by 0.03 eV on average and 0.10 at most with a thicker slab (9 holes, in PBEsol); by 0.01 eV on average and 0.08 at most with a finer k-mesh (15 holes, in PBEsol); by 0.03 eV on average and 0.13 at most with a cutoff of 600 eV and exact projectors (9 holes, in r²SCAN). Between our thin slabs of one compound, the distance of the substrate's own lines from each other varies by up to about 0.4 eV (0.7 in SrTiO₃). No shift of a surface species from a free molecule was checked against measurements, and such a one also has the error of the face's vacuum level. The lines are for this coverage, and include the field of the species in the other cells. In three PBEsol tests outside metals, a quarter of the coverage moved a line by 0.14 to 0.37 eV, or 14 to 27% of the species' change to the vacuum level. A line also depends on its structure: bonds 0.02 Å shorter moved one molecule's Hf 4f by 0.22 eV.", "substrate": {"about": "Its own lines are of a hole on one atom near the clean slab's middle, which is only 6 Å under its outermost atoms, moved by their initial-state shifts to the mean of that element's atoms there.", "binding_energy_eV": {"Ga 2p3/2": {"r²SCAN": 1122.49, "HSE06": 1122.66, "PBEsol": 1122.23}, "O 1s": {"r²SCAN": 535.74, "HSE06": 535.76, "PBEsol": 535.77}}, "standard_deviation_of_those_atoms'_levels_in_r²SCAN_eV": {"Ga": 0.1, "O": 0.19}, "electronic_permittivity_in_the_slab's_middle_in_r²SCAN": 3.7, "change_of_the_vacuum_level_from_the_clean_face's_in_r²SCAN_eV": 0.38}, "lines": [{"line": "Mo 3d5/2", "atom": "Mo1", "which_is": "Mo in ClMoO2, bonded to 2 O and Cl, and to 3 O of the surface", "atoms_like_it_with_itself": 1, "bond_lengths_ang": {"O": [1.68, 1.74], "Cl": [2.32], "surface O": [1.94, 2.28, 2.37]}, "height_over_the_clean_face's_outermost_heavy_atom_ang": 0.0, "doubt": "Its energy was slow to settle, probably as electrons drifted into a level that the hole pulls down. So every functional's value may include some or all of that transfer, and a measured line may be split, or lie higher. The functionals differ by over 1 eV, which is far more than usual.", "binding_energy_eV": {"r²SCAN": 237.85, "HSE06": 238.73, "PBEsol": 237.25}, "shifts": [{"from": "free MoO2Cl2's Mo bonded to 2 O and 2 Cl", "eV": {"r²SCAN": -1.77, "HSE06": -1.54, "PBEsol": -1.89}, "initial-state_part_in_r²SCAN_eV": -0.09, "final-state_part_in_r²SCAN_eV": -1.68}], "in_r²SCAN": {"bader_charge_without_and_with_the_hole_e": [2.66, 2.35], "species'_gain_of_bader_electrons_with_the_hole": 0.57, "correction_for_the_hole's_images_already_included_eV": 2.51}}, {"line": "O 1s", "atom": "O2", "which_is": "O in ClMoO2, bonded to Mo, and to Ga of the surface", "atoms_like_it_with_itself": 1, "bond_lengths_ang": {"Mo": [1.74], "surface Ga": [2.22]}, "hydrogen_bonds": ["accepted from O, 2.11 Å from the H"], "height_over_the_clean_face's_outermost_heavy_atom_ang": -0.3, "binding_energy_eV": {"r²SCAN": 536.21, "HSE06": 536.29, "PBEsol": 536.21}, "shifts": [{"from": "the substrate's own line", "eV": {"r²SCAN": 0.47, "HSE06": 0.54, "PBEsol": 0.44}, "initial-state_part_in_r²SCAN_eV": 1.01, "final-state_part_in_r²SCAN_eV": -0.54}, {"from": "free MoO2Cl2's O bonded to Mo", "eV": {"r²SCAN": -2.18, "HSE06": -2.15, "PBEsol": -2.25}, "initial-state_part_in_r²SCAN_eV": -0.76, "final-state_part_in_r²SCAN_eV": -1.42}], "in_r²SCAN": {"bader_charge_without_and_with_the_hole_e": [-0.95, -0.63], "species'_gain_of_bader_electrons_with_the_hole": 0.37, "correction_for_the_hole's_images_already_included_eV": 2.54}}, {"line": "Cl 2p3/2", "atom": "Cl3", "which_is": "Cl in ClMoO2, bonded to Mo", "atoms_like_it_with_itself": 1, "bond_lengths_ang": {"Mo": [2.32]}, "height_over_the_clean_face's_outermost_heavy_atom_ang": 2.1, "binding_energy_eV": {"r²SCAN": 204.15, "HSE06": 204.26, "PBEsol": 204.12}, "shifts": [{"from": "free MoO2Cl2's Cl bonded to Mo", "eV": {"r²SCAN": -2.39, "HSE06": -2.33, "PBEsol": -2.44}, "initial-state_part_in_r²SCAN_eV": -1.23, "final-state_part_in_r²SCAN_eV": -1.16}], "in_r²SCAN": {"bader_charge_without_and_with_the_hole_e": [-0.53, 0.11], "species'_gain_of_bader_electrons_with_the_hole": 0.28, "correction_for_the_hole's_images_already_included_eV": 2.73}}, {"line": "O 1s", "atom": "O4", "which_is": "O in ClMoO2, bonded to Mo", "atoms_like_it_with_itself": 1, "bond_lengths_ang": {"Mo": [1.68]}, "height_over_the_clean_face's_outermost_heavy_atom_ang": 0.5, "binding_energy_eV": {"r²SCAN": 536.15, "HSE06": 536.3, "PBEsol": 536.13}, "shifts": [{"from": "the substrate's own line", "eV": {"r²SCAN": 0.41, "HSE06": 0.55, "PBEsol": 0.36}, "initial-state_part_in_r²SCAN_eV": 1.0, "final-state_part_in_r²SCAN_eV": -0.59}, {"from": "free MoO2Cl2's O bonded to Mo", "eV": {"r²SCAN": -2.24, "HSE06": -2.14, "PBEsol": -2.34}, "initial-state_part_in_r²SCAN_eV": -0.77, "final-state_part_in_r²SCAN_eV": -1.47}], "in_r²SCAN": {"bader_charge_without_and_with_the_hole_e": [-0.77, -0.52], "species'_gain_of_bader_electrons_with_the_hole": 0.39, "correction_for_the_hole's_images_already_included_eV": 2.55}}, {"line": "O 1s", "atom": "O5", "which_is": "surface O bonded to H and Ga, and to Mo of the species", "atoms_like_it_with_itself": 2, "bond_lengths_ang": {"H": [0.96], "Ga": [1.91], "species Mo": [2.28]}, "height_over_the_clean_face's_outermost_heavy_atom_ang": -0.4, "binding_energy_eV": {"r²SCAN": 537.09, "HSE06": 537.14, "PBEsol": 537.02}, "shifts": [{"from": "the substrate's own line", "eV": {"r²SCAN": 1.35, "HSE06": 1.38, "PBEsol": 1.25}, "initial-state_part_in_r²SCAN_eV": 0.56, "final-state_part_in_r²SCAN_eV": 0.79}], "in_r²SCAN": {"bader_charge_without_and_with_the_hole_e": [-1.29, null], "range_of_the_like_atoms'_initial-state_shifts_from_this_one_eV": [0.0, 0.17], "correction_for_the_hole's_images_already_included_eV": 2.5}}, {"line": "Ga 2p3/2", "atom": "Ga6", "which_is": "surface Ga bonded to 5 O, and to O of the species", "atoms_like_it_with_itself": 1, "bond_lengths_ang": {"O": [1.9, 1.9, 1.94, 1.95, 2.08], "species O": [2.22]}, "height_over_the_clean_face's_outermost_heavy_atom_ang": -1.8, "binding_energy_eV": {"r²SCAN": 1122.51, "HSE06": 1122.68, "PBEsol": 1122.25}, "shifts": [{"from": "the substrate's own line", "eV": {"r²SCAN": 0.02, "HSE06": 0.02, "PBEsol": 0.02}, "initial-state_part_in_r²SCAN_eV": -0.14, "final-state_part_in_r²SCAN_eV": 0.16}], "in_r²SCAN": {"bader_charge_without_and_with_the_hole_e": [2.0, 2.41], "correction_for_the_hole's_images_already_included_eV": 2.37}}, {"line": "O 1s", "atom": "O7", "which_is": "surface O bonded to 2 Ga, and to Mo of the species", "atoms_like_it_with_itself": 1, "bond_lengths_ang": {"Ga": [1.86, 1.98], "species Mo": [1.94]}, "height_over_the_clean_face's_outermost_heavy_atom_ang": -1.9, "binding_energy_eV": {"r²SCAN": 536.29, "HSE06": 536.33, "PBEsol": 536.32}, "shifts": [{"from": "the substrate's own line", "eV": {"r²SCAN": 0.55, "HSE06": 0.57, "PBEsol": 0.55}, "initial-state_part_in_r²SCAN_eV": 0.74, "final-state_part_in_r²SCAN_eV": -0.19}], "in_r²SCAN": {"bader_charge_without_and_with_the_hole_e": [-1.2, -0.76], "correction_for_the_hole's_images_already_included_eV": 2.43}}], "agreement_of_the_functionals": {"shifts_whose_sign_they_agree_on": 8, "shifts_whose_sign_they_disagree_on": 0, "other_shifts_within_0.1_eV_of_zero_in_one_or_more": 1, "their_mean_span": "0.13 eV, or 11% of the shifts' mean size"}, "clean_face's_top_atoms'_binding_energies_in_r²SCAN_eV": ["O bonded to H and Ga, 0.2 Å deep: 536.30", "O bonded to H and Ga, 0.6 Å deep: 536.90", "Ga bonded to 4 O, 1.6 Å deep: 1122.52", "O bonded to H and 2 Ga, 1.7 Å deep: 536.92", "Ga bonded to 5 O, 1.9 Å deep: 1122.60", "Ga bonded to 6 O, 3.2 Å deep: 1122.49", "O bonded to 3 Ga, 1.9 Å deep: 535.66", "O bonded to 4 Ga, 3.3 Å deep: 535.92", "Ga bonded to 4 O, 3.4 Å deep: 1122.70"], "structure": {"about": "In Å, with z along the outward normal. The atoms with lines are numbered, and the rest of the species and the slab's nearest atoms follow.", "cell_ang": [[11.595, 0.0, 0.0], [-2.913, 11.854, 0.0], [0.0, 0.0, 24.0]], "atoms": ["Mo1 0.00 0.00 0.00", "O2 1.04 -1.36 -0.33", "Cl3 -0.89 -0.34 2.12", "O4 1.06 1.22 0.48", "O5 -1.85 -1.26 -0.43", "Ga6 2.70 -1.49 -1.80", "O7 -0.30 0.43 -1.86", "H -2.19 -1.63 0.39", "Ga -0.32 -0.64 -3.38", "O 2.39 -3.36 -1.84", "O 4.14 -1.45 -0.57", "Ga -3.01 -1.46 -1.94", "O 3.84 -1.48 -3.37", "O 2.50 0.46 -1.81", "Ga -0.63 2.38 -1.96", "O 1.24 -1.58 -3.29", "H 0.04 -3.07 -1.03", "O -1.46 1.84 -0.32", "H -2.82 0.86 -1.08", "H 3.88 -1.45 0.35", "H 2.99 0.97 -1.10", "O -3.36 0.44 -1.79", "O 0.86 2.48 -3.28", "H 5.03 0.01 -1.10", "O -3.38 -3.29 -1.79", "O -1.80 2.36 -3.41", "H -1.55 2.49 0.38", "O -0.35 -3.46 -1.83", "H 5.32 -2.70 -1.23", "O -1.93 -1.46 -3.44", "O -0.36 0.42 -4.87"]}, "run_times": ["the ground state of a slab in VASP, in PBEsol and then r²SCAN and then HSE06, with its answer to a field (171 atoms): 4,416 s on 16 vCPUs (AMD EPYC).", "a core hole of a slab in VASP, in PBEsol and then r²SCAN and then HSE06, 7 runs (171 atoms): 2,795 to 3,679 s each on 16 vCPUs (AMD EPYC, Intel Xeon)."]}